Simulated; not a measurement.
{"formula": "CaZnGe2O6", "space_group": "C2/c", "property": "dielectric response", "method": {"name": "r²SCAN perturbation theory, at 0 K", "program": "dft", "known_error": "In our tests against measurements, in r²SCAN, electronic permittivities of main-group and closed-shell compounds were typically 4% too high (65 crystals), and static ones under 20 were 4% off (85, mostly measured at room temperature)."}, "notes": ["The indices and the reflectance, at normal incidence, hold well below the gap and above the vibrations, and the polarisability is by Clausius and Mossotti's relation. A single permittivity is a mean over directions, and the single index and the reflectance follow from the mean electronic permittivity. The principal indices are listed lowest first, and the birefringence is their spread.", "Tensors have x along a and y in the plane of a and b, and a Born tensor is that of the atom at its site's listed position, with a row for each direction of the field. An element's sites are numbered in the structure's order.", "The listed frequencies are harmonic, at Γ and transverse, with each degenerate set given once. Stability away from Γ wasn't calculated.", "The remaining notes are on the crystal's structure and ground state.", "The gap in r²SCAN is typically 20 to 30% too narrow, by our tests."], "values": {"static_permittivity": 10.1, "electronic_permittivity": 3.48, "ionic_permittivity": 6.61, "refractive_index": 1.87, "principal_refractive_indices": [1.849, 1.856, 1.892], "birefringence": 0.043, "reflectance_below_the_gap": 0.091, "electronic_polarisability_Å3_per_formula_unit": 12.9, "static_permittivity_tensor": [[10.4, 0, -0.13], [0, 10.0, 0], [-0.13, 0, 9.9]], "electronic_permittivity_tensor": [[3.49, 0, 0.08], [0, 3.44, 0], [0.08, 0, 3.51]], "born_charges_e": [{"site": "Ca", "mean": 2.47, "tensor": [[2.47, 0, 0.12], [0, 2.37, 0], [0.13, 0, 2.56]]}, {"site": "Zn", "mean": 2.48, "tensor": [[2.58, 0, 0.08], [0, 2.51, 0], [0.08, 0, 2.35]]}, {"site": "Ge", "mean": 3.29, "tensor": [[3.11, -0.28, 0], [0.19, 3.22, -0.16], [0, 0.04, 3.53]]}, {"site": "O1", "mean": -1.92, "tensor": [[-2.27, 0.12, -0.23], [0.01, -1.74, -0.05], [-0.26, 0.01, -1.75]]}, {"site": "O2", "mean": -1.86, "tensor": [[-1.74, 0.47, -0.18], [0.44, -2.05, 0.18], [-0.15, 0, -1.78]]}, {"site": "O3", "mean": -1.98, "tensor": [[-1.62, -0.17, 0.31], [-0.11, -1.87, 0.59], [0.3, 0.68, -2.45]]}], "infrared_active_frequencies_cm-1": [117, 137, 140, 183, 198, 205, 223, 224, 243, 256, 280, 286, 313, 319, 355, 358, 373, 390, 438, 487, 498, 711, 743, 761, 812, 820, 840], "permittivity_that_each_adds": [0.11, 0.12, 0.46, 0.41, 0.15, 1.35, 0.03, 0.01, 0.01, 0.1, 0.19, 0.25, 0.2, 1.57, 0.67, 0.06, 0.06, 0.03, 0.01, 0.03, 0.14, 0.22, 0.08, 0.24, 0.09, 0.02, 0.01], "other_optical_frequencies_cm-1": [92, 97, 134, 137, 145, 146, 157, 183, 185, 220, 235, 255, 272, 285, 288, 290, 322, 349, 382, 416, 423, 444, 512, 544, 714, 744, 794, 804, 834, 838], "highest_polar_longitudinal_frequency_cm-1": 872}, "measured": ["Measured: highest zone-centre phonon 850.6 cm⁻¹ (polycrystal, 298 K, Raman spectroscopy)."], "structure": {"cell": {"a": 10.173, "b": 8.958, "c": 5.434, "beta": 105.26}, "sites": [["Ca", "4e", 0, 0.1956, 0.25], ["Zn", "4e", 0, 0.5916, 0.25], ["Ge", "8f", 0.2157, 0.0986, 0.7732], ["O", "8f", 0.1085, 0.4076, 0.1343], ["O", "8f", 0.1372, 0.2631, 0.6564], ["O", "8f", 0.1413, 0.0294, 0.0153]], "relaxed_in": "r²SCAN", "starting_structure": "a measured one from the Crystallography Open Database"}, "ground_state": {"method": "r²SCAN", "program": "dft", "energy_above_hull_meV_per_atom": 10, "magnetic_order": "none"}, "notes_on_the_results": {"notes": ["Of the 6.61 that the ions add to the mean permittivity, 1.57 comes from the vibration at 319 cm⁻¹ (kinetic energy 79% O and 11% Ge), 1.35 from that at 205 cm⁻¹ (59% O and 29% Zn) and 0.67 from that at 355 cm⁻¹ (83% O and 14% Ge). The lowest vibration that adds 0.1 or more is at 117 cm⁻¹ (41% Zn, 28% O, 19% Ge and 13% Ca), and adds 0.11. The polar vibrations' mean frequency, weighted by what each adds and taken over inverse squares, is 235 cm⁻¹.", "The lowest optical vibration's kinetic energy is 62% Ge and 37% O, and the highest one's 92% O.", "The structure's symmetry forbids piezoelectricity."]}, "run_times": {"this_property": ["r²SCAN DFPT Γ-point phonons, permittivity and Born charges with their ground state (20 atoms, 45 k-points, 45-point k-mesh for the density and further k-points of its own for the field's response): 44 s on 16 vCPUs (AMD EPYC)."]}}